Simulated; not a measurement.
{"capacitor": "A film of polar (Pca2₁) Hf₀.₅Zr₀.₅O₂ (001), 8 cation planes thick, at the polar bulk's lattice, between N-ended TiN(111) electrodes, with 1/2 N added for each outermost cation at the top face", "model": "It's a periodic stack at 0 K, which starts as one domain with abrupt, coherent interfaces, though the search may move their outermost anions. One slab of the electrode joins the film's top to the next image's bottom, which shorts the capacitor. The cell's area is 79.2 Å², each plane has 6 of the film's cations, and the electrodes are strained onto it. The alloy is one ordered arrangement, with the same composition in every layer, so its gap can differ from a random alloy's. Unless a change is named, the film starts stoichiometric, with each face ending in half of a plane of O, one for each outermost cation. Polarisation is counted from the cubic fluorite's, with every O kept between its two planes of cations.", "method": "Plane-wave PAW DFT in VASP 6.6.1 at 520 eV, with 2 irreducible k-points, Gaussian smearing of 0.15 eV and no spin. For each face the learned potential PET-MAD proposed structures, from a basin-hopping search of the registry and the outermost atoms' places, at one orientation of the electrode. Where it found several low ones, they were ranked by three DFT steps each, in a film of 6 cation planes whose middle was held as in the bulk. The whole stack's atoms and its third cell vector were then relaxed in r²SCAN+rVV10, with PET-MAD proposing the steps. Every other method is a single point on that structure. A barrier is the distance from the Fermi level to the film's band edge, extrapolated to its outermost cations along the straight line of the electrostatic potential at its middle's atoms, whose slope is the field. In a polar (001) fluorite that line is fitted with a tail from each face, which falls to 31% a plane, so its field is the one that the middle would have without the faces' distortions. r²SCAN+rVV10's edges are those of a crystal that repeats the film's middle, on a Γ-centred mesh and without spin–orbit coupling. Each other method's edges are those, moved by its difference from r²SCAN+rVV10 in the bulk. r²SCAN+rVV10, PBEsol, LDA and RPBE, whose gaps are too small, are each self-consistent in the whole stack, as is TASK, whose gap is wider. The values with HSE06's edges keep r²SCAN+rVV10's potential and Fermi level in the stack. The polarisation is the Berry phase of the crystal that repeats the middle, and the displacement field adds the electrons' response to the film's field, by PBEsol's optical permittivity. A layer's offset is null where it lacks a fifth or more of the bulk's anions. A contact is a pair within 1.2 times the sum of its covalent radii, and isn't a bond where anions lie between two metals.", "known_errors": "These ideal interfaces miss our marks against measured ones, which are rough, oxidised and full of defects. Our 52 barriers with HSE06's edges are a mean of 0.6 eV (28%) off, counting three that we couldn't calculate as wholly wrong, and their changes between electrodes 0.47 eV (94%), with 71% of signs right. In GaN the Fermi level always came out too near the valence band, by up to 1.2 eV. In our own tests, HSE06 in the whole stack differed from its edges alone by a mean of 0.15 eV, and by up to 0.7 (25%). An electrode twice as thick moved two stacks' barriers by up to 0.07 eV (3%), and Quantum ESPRESSO matched VASP's PBEsol barriers to a mean of 0.01 eV (under 1%). The barriers' changes on switching also miss our mark. Eight are a mean of 0.7 eV (130%) from measured ones, which is worse than guessing no change. SrRuO₃'s screening length on BaTiO₃ is 2.1 and 3.4 times two measured ones. An electrode twice as thick moved two stacks' changes by 0.05 eV (14 and 10%). The four built-in voltages that we checked against measurements were a mean of 1.3 V (about 190%) off, and two had the wrong sign. These energies have no measured values to be checked against. Faces of nearly the same energy can have very different barriers, and the search can miss a lower one. Between HfO₂, Hf₀.₅Zr₀.₅O₂ and ZrO₂ on one electrode, beyond the usual shift between those films, 30% of the barriers differed by over 0.25 eV (14% of their mean), and the worst by 2.5 eV, which can reverse the change on switching. So such a difference may come from the face that was found, and not from the film or electrode.", "numerical_checks": {"polarised_upwards": "The relaxation took 6 DFT points, and left a largest force of 0.026 eV/Å. With the faces' tails fitted, r²SCAN+rVV10's voltage across the film, as the top's barrier less the bottom's, is 1.08 V, where a plain line gives 0.67. A single point with spin ended with no moment over 0.05 µB. A finer k-mesh moves PBEsol's barriers by up to 0.015 eV (0.4% of its gap), and the voltage across the film from 1.045 to 1.065 V (by 2%).", "polarised_downwards": "The relaxation took 8 DFT points, and left a largest force of 0.025 eV/Å. With the faces' tails fitted, r²SCAN+rVV10's voltage across the film, as the top's barrier less the bottom's, is -1.92 V, where a plain line gives -1.38. A single point with spin ended with no moment over 0.05 µB. A finer k-mesh moves PBEsol's barriers by up to 0.027 eV (0.7% of its gap), and the voltage across the film from -1.800 to -1.806 V (by 0%)."}, "doubts": ["Some of these results are doubtful; see the notes after them."], "the_film's_bulk": {"lattice": "stress-free", "atoms_in_its_cell": 12, "that_cell's_r²SCAN+rVV10_edges_A": [5.245, 5.035, 5.057], "angles_deg": [90.0, 90.0, 90.0], "gaps_eV": {"r²SCAN+rVV10": 4.59, "PBEsol": 4.03, "LDA": 3.97, "RPBE": 4.14, "TASK": 5.33, "HSE06": 5.75}, "the_polar_phase's_r²SCAN+rVV10_polarisation_across_the_film_uC_per_cm2": 54.7, "its_PBEsol_optical_permittivity": 5.22}, "the_electrodes": {"crystal": "rock-salt TiN", "face": "N-ended TiN(111)", "r²SCAN+rVV10_bulk_a_b_c_A": [4.222, 4.222, 4.222], "principal_strains_to_fit_the_film_percent": [1.4, 1.2], "atomic_planes": 11, "atoms_in_its_first_plane": {"N": 10}}, "on_switching": {"about": "Each polarity has its own lowest interfaces, so these include any change in their bonding or registry, which a real electrode may not follow. The effective screening length is ε₀ times the barrier's change over the displacement field's, and is negative where that bonding outweighs the imperfect screening.", "the_bottom_electrode": {"electron_barrier_with_the_polarisation_pointing_away_less_towards_it_eV": {"r²SCAN+rVV10": -1.86, "PBEsol": -1.74, "LDA": -1.75, "RPBE": -1.79, "TASK": -1.97, "the_methods_agree_in_sign": "yes", "PBEsol_on_a_finer_k-mesh": -1.79}, "r²SCAN+rVV10_effective_screening_length_A": -0.114}, "the_top_electrode": {"electron_barrier_with_the_polarisation_pointing_away_less_towards_it_eV": {"r²SCAN+rVV10": -1.14, "PBEsol": -1.1, "LDA": -1.08, "RPBE": -1.1, "TASK": -1.22, "the_methods_agree_in_sign": "yes", "PBEsol_on_a_finer_k-mesh": -1.08}, "r²SCAN+rVV10_effective_screening_length_A": -0.07}, "built-in_voltage_as_the_top's_electron_barrier_less_the_bottom's_interpolated_to_no_displacement_field_V": {"r²SCAN+rVV10": -0.31, "PBEsol": -0.27, "LDA": -0.27, "RPBE": -0.28, "TASK": -0.34, "the_methods_agree_in_sign": "yes"}, "mean_of_the_two_electron_barriers_upwards_less_downwards_eV": {"r²SCAN+rVV10": -0.36, "PBEsol": -0.32, "LDA": -0.34, "RPBE": -0.35, "TASK": -0.38, "the_methods_agree_in_sign": "yes"}, "energy_polarised_upwards_less_downwards_J_per_m2": {"r²SCAN+rVV10": 0.81, "PBEsol": 0.83, "LDA": 0.82, "RPBE": 0.73, "the_methods_agree_in_sign": "yes", "PBEsol_on_a_finer_k-mesh": 0.81}, "r²SCAN+rVV10_voltage_on_the_top_electrode_that_would_make_both_equally_stable_to_first_order_V": -0.56}, "what_the_change_does": {"about": "These are against the same capacitor with no change. The changed face was searched afresh, so they include any change in its reconstruction or registry, which can outweigh a small change's own effect. The N comes from N₂ at 0 K, with no zero-point energy or correction of the molecule's binding.", "without_the_change": "It stays polar, with 126% of the bulk's polarisation across its middle.", "polarised_upwards": {"outcome": "It stays polar, with 117% of the bulk's polarisation across its middle.", "shift_of_the_top's_electron_barrier_eV": {"r²SCAN+rVV10": -0.71, "PBEsol": -0.64, "LDA": -0.64, "RPBE": -0.66, "TASK": -0.76, "the_methods_agree_in_sign": "yes"}, "energy_of_the_change_eV_for_each_atom_added": {"r²SCAN+rVV10": 1.44, "PBEsol": 1.33, "LDA": 1.1, "RPBE": 1.55, "the_methods_agree_in_sign": "yes", "PBEsol_on_a_finer_k-mesh": 1.31}}, "polarised_downwards": {"outcome": "It stays polar, with 132% of the bulk's polarisation across its middle.", "shift_of_the_top's_electron_barrier_eV": {"r²SCAN+rVV10": -0.34, "PBEsol": -0.3, "LDA": -0.28, "RPBE": -0.29, "TASK": -0.38, "the_methods_agree_in_sign": "yes"}, "energy_of_the_change_eV_for_each_atom_added": {"r²SCAN+rVV10": 0.11, "PBEsol": -0.03, "LDA": -0.26, "RPBE": 0.35, "the_methods_agree_in_sign": "no", "PBEsol_on_a_finer_k-mesh": -0.03}}}, "polarised_upwards": {"outcome": "It stays polar, with 117% of the bulk's polarisation across its middle.", "between_the_outermost_cation_planes_A": 17.48, "barriers_at_the_bottom_and_top_eV": {"HSE06's edges on r²SCAN+rVV10's line-up": {"for_electrons": [2.89, 3.97], "for_holes": [2.89, 1.81]}, "r²SCAN+rVV10": {"for_electrons": [2.47, 3.55], "for_holes": [2.15, 1.07]}, "PBEsol": {"for_electrons": [2.17, 3.21], "for_holes": [1.89, 0.85]}, "LDA": {"for_electrons": [2.14, 3.17], "for_holes": [1.87, 0.84]}, "RPBE": {"for_electrons": [2.21, 3.27], "for_holes": [1.96, 0.91]}, "TASK": {"for_electrons": [2.88, 4.01], "for_holes": [2.48, 1.34]}, "PBEsol_on_a_finer_k-mesh": {"for_electrons": [2.15, 3.22], "for_holes": [1.91, 0.84]}}, "upward_field_in_the_film_MV_per_cm": {"r²SCAN+rVV10": 6.2, "PBEsol": 6.0, "LDA": 5.9, "RPBE": 6.0, "TASK": 6.5}, "r²SCAN+rVV10_in_the_middle": {"upward_polarisation_of_its_structure_at_no_field_uC_per_cm2": 64.1, "upward_displacement_field_uC_per_cm2": 66.9, "strain_across_the_film_percent": -0.5}, "r²SCAN+rVV10_cation_planes_from_the_bottom": {"height_A": [0.0, 2.52, 5.05, 7.57, 10.09, 12.6, 15.08, 17.48], "cations'_offset_above_their_layer's_anions_A": [null, 0.33, 0.33, 0.34, 0.34, 0.35, 0.37, null], "that_offset_in_the_bulk_A": [0.29, 0.29, 0.29, 0.29, 0.29, 0.29, 0.29, 0.29], "states_at_the_Fermi_level_per_eV_and_cation": [0.00028, 1.6e-05, 1.2e-06, 3.1e-07, 3.2e-06, 3.5e-05, 0.00036, 0.008], "nearest_phase_of_each_pair_of_neighbouring_layers": ["polar upwards", "polar upwards", "polar upwards", "polar upwards", "polar upwards", "polar upwards", "polar upwards, but distorted"], "cations'_mean_Bader_charge_e": [2.62, 2.67, 2.67, 2.67, 2.67, 2.67, 2.67, 2.58]}, "r²SCAN+rVV10_interfaces": {"bottom": {"outermost_cations_to_the_electrode's_first_plane_A": 3.64, "that_plane's_buckling_A": 0.24, "outermost_non-metals'_heights_beyond_those_cations_A": {"O": [1.15, 1.23, 1.27, 1.28, 1.3, 1.35]}, "contacts_from_the_film_to_the_electrode": [{"pair": "O–Ti", "per_nm2": 8.8, "shortest_and_mean_A": [1.95, 2.07]}, {"pair": "Hf–Ti", "per_nm2": 5.0, "shortest_and_mean_A": [3.1, 3.5]}, {"pair": "Zr–Ti", "per_nm2": 5.0, "shortest_and_mean_A": [3.29, 3.63]}], "Bader_charge_of_the_electrode's_nearer_half_e_per_nm2": 2.53, "outermost_non-metals'_mean_Bader_charges_e": {"O": -1.28}, "search": "PET-MAD relaxed 192 structures, and DFT tried 4. In J/m² over the chosen one they had 0.00, 0.02, 0.00, 0.10 in r²SCAN+rVV10, roughly, and 0.00, 0.04, 0.07, 0.11 on PET-MAD."}, "top": {"outermost_cations_to_the_electrode's_first_plane_A": 2.49, "that_plane's_buckling_A": 0.33, "outermost_non-metals'_heights_beyond_those_cations_A": {"N": [1.21, 1.53, 1.76], "O": [-0.04, 0.06, 0.07, 0.14, 0.15, 0.33]}, "contacts_from_the_film_to_the_electrode": [{"pair": "N–N", "per_nm2": 3.8, "shortest_and_mean_A": [1.21, 1.33]}, {"pair": "O–Ti", "per_nm2": 2.5, "shortest_and_mean_A": [1.84, 1.87]}, {"pair": "N–Ti", "per_nm2": 5.0, "shortest_and_mean_A": [2.0, 2.07]}, {"pair": "Zr–N", "per_nm2": 3.8, "shortest_and_mean_A": [2.34, 2.5]}, {"pair": "Hf–N", "per_nm2": 2.5, "shortest_and_mean_A": [2.36, 2.62]}, {"pair": "Hf–Ti", "per_nm2": 8.8, "shortest_and_mean_A": [3.0, 3.53]}, {"pair": "Zr–Ti", "per_nm2": 11.4, "shortest_and_mean_A": [3.02, 3.51]}], "the_film_is_reconstructed_here": "Its atoms under the outermost cations lie up to 0.6 Å from the bulk's sites.", "Bader_charge_of_the_electrode's_nearer_half_e_per_nm2": 0.0, "outermost_non-metals'_mean_Bader_charges_e": {"N": -0.81, "O": -1.26}, "search": "PET-MAD relaxed 192 structures, and DFT tried 4. In J/m² over the chosen one they had 0.00, 0.42, 0.57, 0.51 in r²SCAN+rVV10, roughly, and 0.00, 0.01, 0.03, 0.04 on PET-MAD."}}, "r²SCAN+rVV10_structure": {"formula": "O96Hf24Zr24N63Ti50", "cell_A": [[5.245, 0.0, 0.0], [0.005, 15.105, 0.0], [1.213, -6.392, 35.392]], "only_these_atoms_are_printed": "those from 0.7 Å inside the outermost cations' planes to 3.7 Å outside", "atoms_x_y_z_A": "N 0.32 8.54 -3.70; N 2.94 6.99 -3.69; N 0.40 2.34 -3.63; N 3.00 13.10 -3.63; N 0.36 14.50 -3.60; N 0.34 5.48 -3.57; N 0.37 11.54 -3.54; N 3.02 1.00 -3.53; Ti 2.15 14.55 -2.83; Ti 4.89 3.86 -2.82; Ti 4.69 12.98 -2.66; O 3.52 14.33 -1.35; O 0.94 13.80 -1.30; O 1.00 3.94 -1.28; O 3.93 11.79 -1.27; O 3.77 3.89 -1.23; O 3.52 8.91 -1.15; Hf 4.62 10.26 -0.08; Zr 2.45 12.79 -0.07; Zr 2.42 2.86 -0.06; Hf 5.00 15.05 0.02; Hf 5.10 4.91 0.09; Zr 2.54 7.76 0.10; O 0.66 6.74 0.46; O 0.67 1.68 0.51; O 3.30 1.09 0.58; O 0.71 11.74 0.63; O 3.34 6.01 0.65; Hf 0.01 2.44 17.18; Zr 2.53 5.07 17.42; O 2.01 6.93 17.44; Hf 0.23 7.85 17.51; O 2.14 12.03 17.54; Hf 0.23 12.54 17.55; O 4.54 5.96 17.55; Zr 2.83 10.17 17.56; O 4.76 10.73 17.62; O 4.63 0.65 17.63; Zr 2.83 14.97 17.67; O 1.93 1.72 17.81; N 0.80 3.85 18.70; N 1.33 9.14 19.01; N 4.11 8.42 19.24; Ti 4.90 5.40 19.26; Ti 1.75 2.27 19.62; N 3.18 4.89 19.80; N 3.29 14.27 19.86; N 3.14 8.09 19.87; N 0.62 12.76 19.87; N 3.56 2.15 19.99; N 0.76 9.81 20.00; N 3.27 11.18 20.01; N 0.78 0.68 20.05; N 0.74 6.62 20.06; N 0.63 3.85 20.14; Ti 4.15 12.72 20.78; Ti 4.17 9.66 20.87; Ti 1.58 14.33 20.87; Ti 4.26 0.66 20.88; Ti 1.55 11.35 20.93; Ti 1.56 8.16 20.95; Ti 1.78 5.29 21.06"}}, "polarised_downwards": {"outcome": "It stays polar, with 132% of the bulk's polarisation across its middle.", "between_the_outermost_cation_planes_A": 17.32, "barriers_at_the_bottom_and_top_eV": {"HSE06's edges on r²SCAN+rVV10's line-up": {"for_electrons": [4.75, 2.83], "for_holes": [1.08, 3.0]}, "r²SCAN+rVV10": {"for_electrons": [4.33, 2.41], "for_holes": [0.35, 2.27]}, "PBEsol": {"for_electrons": [3.91, 2.11], "for_holes": [0.2, 2.0]}, "LDA": {"for_electrons": [3.89, 2.1], "for_holes": [0.17, 1.96]}, "RPBE": {"for_electrons": [4.0, 2.17], "for_holes": [0.22, 2.05]}, "TASK": {"for_electrons": [4.85, 2.8], "for_holes": [0.56, 2.61]}, "PBEsol_on_a_finer_k-mesh": {"for_electrons": [3.94, 2.13], "for_holes": [0.17, 1.98]}}, "upward_field_in_the_film_MV_per_cm": {"r²SCAN+rVV10": -11.1, "PBEsol": -10.4, "LDA": -10.3, "RPBE": -10.6, "TASK": -11.8}, "r²SCAN+rVV10_in_the_middle": {"upward_polarisation_of_its_structure_at_no_field_uC_per_cm2": -72.4, "upward_displacement_field_uC_per_cm2": -77.5, "strain_across_the_film_percent": -0.9}, "r²SCAN+rVV10_cation_planes_from_the_bottom": {"height_A": [0.0, 2.32, 4.76, 7.25, 9.76, 12.28, 14.8, 17.32], "cations'_offset_above_their_layer's_anions_A": [null, -0.4, -0.4, -0.38, -0.38, -0.37, -0.36, null], "that_offset_in_the_bulk_A": [-0.29, -0.29, -0.29, -0.29, -0.29, -0.29, -0.29, -0.29], "states_at_the_Fermi_level_per_eV_and_cation": [0.0084, 0.00046, 6e-05, 5.5e-06, 7.8e-07, 4.4e-06, 6.7e-05, 0.00099], "nearest_phase_of_each_pair_of_neighbouring_layers": ["polar downwards, but distorted", "polar downwards, but distorted", "polar downwards", "polar downwards", "polar downwards", "polar downwards", "polar downwards"], "cations'_mean_Bader_charge_e": [2.59, 2.67, 2.67, 2.67, 2.66, 2.66, 2.66, 2.62]}, "r²SCAN+rVV10_interfaces": {"bottom": {"outermost_cations_to_the_electrode's_first_plane_A": 2.11, "that_plane's_buckling_A": 0.13, "outermost_non-metals'_heights_beyond_those_cations_A": {"O": [-0.16, -0.15, -0.15, -0.15, -0.07, 0.49]}, "contacts_from_the_film_to_the_electrode": [{"pair": "O–Ti", "per_nm2": 1.3, "shortest_and_mean_A": [2.01, 2.01]}, {"pair": "Hf–N", "per_nm2": 6.3, "shortest_and_mean_A": [2.25, 2.54]}, {"pair": "Zr–N", "per_nm2": 7.6, "shortest_and_mean_A": [2.28, 2.56]}, {"pair": "Zr–Ti", "per_nm2": 11.4, "shortest_and_mean_A": [3.13, 3.49]}, {"pair": "Hf–Ti", "per_nm2": 11.4, "shortest_and_mean_A": [3.2, 3.53]}], "the_film_is_reconstructed_here": "Its atoms under the outermost cations lie up to 0.7 Å from the bulk's sites.", "Bader_charge_of_the_electrode's_nearer_half_e_per_nm2": -3.55, "outermost_non-metals'_mean_Bader_charges_e": {"O": -1.26}, "search": "PET-MAD relaxed 192 structures, and DFT tried 4. In J/m² over the chosen one they had 0.00, 0.02, 0.03, 0.18 in r²SCAN+rVV10, roughly, and 0.00, 0.01, 0.03, 0.10 on PET-MAD."}, "top": {"outermost_cations_to_the_electrode's_first_plane_A": 3.87, "that_plane's_buckling_A": 0.95, "outermost_non-metals'_heights_beyond_those_cations_A": {"N": [1.66, 1.73, 2.1], "O": [1.13, 1.31, 1.32, 1.33, 1.35, 1.54]}, "contacts_from_the_film_to_the_electrode": [{"pair": "N–N", "per_nm2": 1.3, "shortest_and_mean_A": [1.1, 1.1]}, {"pair": "O–Ti", "per_nm2": 7.6, "shortest_and_mean_A": [1.85, 1.97]}, {"pair": "Hf–Ti", "per_nm2": 3.8, "shortest_and_mean_A": [3.13, 3.34]}, {"pair": "Zr–Ti", "per_nm2": 6.3, "shortest_and_mean_A": [3.44, 3.73]}], "bonds_between_non-metals": [{"pair": "N–N", "per_nm2": 1.3, "shortest_and_mean_A": [1.1, 1.1]}], "Bader_charge_of_the_electrode's_nearer_half_e_per_nm2": 2.81, "outermost_non-metals'_mean_Bader_charges_e": {"N": -0.07, "O": -1.26}, "search": "PET-MAD relaxed 192 structures, and DFT tried 4. In J/m² over the chosen one they had 0.00, 0.30, 0.33, 0.20 in r²SCAN+rVV10, roughly, and 0.00, 0.18, 0.21, 0.22 on PET-MAD."}}, "r²SCAN+rVV10_structure": {"formula": "O96Hf24Zr24N63Ti50", "cell_A": [[5.245, 0.0, 0.0], [0.005, 15.105, 0.0], [2.562, 7.9, 35.167]], "only_these_atoms_are_printed": "those from 0.7 Å inside the outermost cations' planes to 3.7 Å outside", "atoms_x_y_z_A": "Ti 3.48 5.42 -3.10; Ti 3.37 2.40 -3.06; Ti 0.88 6.94 -3.05; Ti 0.79 9.94 -3.02; Ti 0.82 0.87 -3.02; Ti 0.91 12.94 -3.01; Ti 3.54 14.47 -3.00; Ti 3.47 8.44 -2.99; Ti 3.45 11.44 -2.99; Ti 0.75 3.96 -2.50; N 1.80 14.48 -2.16; N 1.73 8.49 -2.16; N 1.65 2.29 -2.16; N 4.11 3.91 -2.15; N 4.42 12.93 -2.13; N 4.26 9.96 -2.10; N 4.43 6.94 -2.09; N 1.81 5.54 -2.06; N 1.70 11.41 -2.05; N 4.32 0.90 -2.03; O 0.61 3.94 -0.49; Zr 2.33 9.79 -0.10; Hf 4.93 2.18 -0.06; Zr 2.45 4.73 0.01; Zr 2.32 14.81 0.04; Hf 4.93 12.38 0.06; Hf 4.97 7.33 0.06; O 3.06 2.85 0.07; O 3.01 12.99 0.15; O 0.41 14.19 0.15; O 0.46 9.13 0.15; O 3.07 7.97 0.16; O 1.71 8.88 16.68; O 4.52 3.13 16.71; O 1.88 3.76 16.72; O 4.40 13.22 16.77; O 4.42 8.18 16.89; Hf 0.30 4.88 17.21; Zr 2.54 7.20 17.24; Hf 5.22 10.02 17.28; Zr 2.85 1.95 17.34; Hf 0.29 14.82 17.39; Zr 2.56 12.16 17.44; O 1.39 6.06 18.45; O 1.37 10.79 18.63; O 1.86 0.61 18.63; O 4.45 1.14 18.64; O 4.12 11.16 18.67; O 1.05 13.32 18.86; N 3.27 3.87 18.98; N 3.82 4.82 19.05; N 3.02 8.36 19.42; Ti 0.23 11.68 19.92; Ti 1.74 14.64 20.27; N 3.03 8.63 20.48; Ti 4.34 1.23 20.49; N 3.48 14.73 20.93"}}, "notes_on_the_results": {"doubts": ["With the film polarised upwards, the bottom electrode's plane 2, counted from the film, rearranged, with atoms 0.8 Å (rms) from its crystal's sites.", "With the film polarised upwards, the top electrode's plane 2, counted from the film, rearranged, with atoms 0.8 Å (rms) from its crystal's sites.", "With the film polarised downwards, the top electrode's plane 2, counted from the film, rearranged, with atoms 1.1 Å (rms) from its crystal's sites.", "In the capacitor that it's compared with, the bottom electrode's plane 2, counted from the film, rearranged, with atoms 0.8 Å (rms) from its crystal's sites."]}, "run_times": ["r²SCAN+rVV10 relaxation of the film's bulk crystal in VASP (12 atoms): 974 s on 32 vCPUs (AMD EPYC).", "r²SCAN+rVV10, PBEsol, LDA, RPBE, TASK band edges of the film's bulk crystal in VASP (12 atoms): 110 s on 32 vCPUs (AMD EPYC).", "HSE06 band edges of the film's bulk crystal in VASP (12 atoms): 2,856 s on 32 vCPUs (AMD EPYC).", "r²SCAN+rVV10 Berry phases and PBEsol optical permittivity of the film's bulk crystal in VASP (12 atoms): 1,084 s on 32 vCPUs (AMD EPYC).", "r²SCAN+rVV10 relaxation of an electrode's bulk crystal in VASP (8 atoms): 752 s on 16 vCPUs (AMD EPYC).", "r²SCAN+rVV10 relaxation and single points of a molecule in VASP (2 atoms): 178 s on 16 vCPUs (AMD EPYC).", "search for an interface's structure with the learned potential PET-MAD, 4 runs (182 to 185 atoms): 984 to 2,214 s each on 32 vCPUs (AMD EPYC).", "first relaxation of a capacitor with the learned potential PET-MAD, 18 runs (218 to 257 atoms): 18 to 56 s each on 8 vCPUs (AMD EPYC, Intel Xeon).", "r²SCAN+rVV10 relaxation of a capacitor in VASP, with steps from PET-MAD, 19 runs (218 to 257 atoms): 4,741 to 19,545 s each on 32 vCPUs (AMD EPYC, Intel Xeon).", "r²SCAN+rVV10 single point of a capacitor in VASP, with Bader charges by critic2, 3 runs (254 to 257 atoms): 2,745 to 3,697 s each on 32 vCPUs (AMD EPYC, Intel Xeon).", "PBEsol, LDA, RPBE single points of a capacitor in VASP, 3 runs (254 to 257 atoms): 4,487 to 4,628 s each on 32 vCPUs (AMD EPYC).", "PBEsol single point of a capacitor in VASP, 3 runs (254 to 257 atoms): 3,094 to 5,045 s each on 32 vCPUs (AMD EPYC, Intel Xeon).", "r²SCAN+rVV10 single point of a capacitor with spin in VASP, 3 runs (254 to 257 atoms): 7,488 to 17,125 s each on 32 vCPUs (AMD EPYC).", "TASK single point of a capacitor in VASP, 3 runs (254 to 257 atoms): 2,504 to 4,922 s each on 32 vCPUs (AMD EPYC, Intel Xeon).", "r²SCAN+rVV10 band edges and Berry phase of a crystal that repeats the film's middle in VASP, 3 runs (12 atoms): 86 to 120 s each on 32 vCPUs (AMD EPYC)."]}